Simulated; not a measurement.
{"material": "amorphous Sn₆₁In₃₉ oxide", "family": "amorphous oxide semiconductors", "design": {"base": "In", "second": "Sn", "second_percent": 61, "third": null, "third_percent": 0, "fourth": null, "fourth_percent": 0}, "nominal_atomic_percent": {"In": 13.9, "O": 64.35, "Sn": 21.75}, "method": "One cell of this glass, which learned potentials quenched from the melt and DFT then relaxed. One cell's values scatter about the glass's. Springs kept the hot anions from pairing. So fast a quench leaves more disorder than a real glass has, and the composition may really crystallise or unmix. VASP then calculated the cells in r²SCAN+rVV10 at one k-point, without spin. A cell counts as relaxed if no force is over 0.15 eV/Å. A learned potential proposes how the ions follow a strain or a field, and directions in which it slides are pinned. That can leave one cell's modulus a fifth too high. The moduli are Voigt's averages, an upper bound. Neighbours are counted within 1.32 times the cation's usual distance to its three nearest anions, and their means are over the cations. The mean bond length averages each kind of bond's median. The formation energy is from the elements' crystals and molecules, whose runs had their own cutoff and k-meshes, with no correction. The electrons' responses are plain r²SCAN's. ε∞ is from our DFT code, by perturbation theory on a 3×3×3 mesh, with the cells as VASP had relaxed them. The ions' part of κ is VASP's, with Born charges from a finite field at one k-point. The spectrum is VASP's, of independent electrons on a 3×3×3 mesh, with the empty bands raised by HSE06's shift. Tauc's line is fitted where α is 30,000 to 200,000 per cm, and no gap is given where it ends well below the cells' lowest transitions. The index is at 633 nm, from our DFT code's ε∞, with that spectrum's dispersion.", "check_against_measurements": {"summary": "Against measurements on dense films and bulk glasses of oxides and oxynitrides, this method's mean error, and its root-mean-square error in a change, were: density 1% low and 5% (45 cases); Young's modulus 18% low and 21% (29 cases); index 1% high and 3% (34 cases); dielectric constant κ 3% low and 37% (76 cases); Tauc gap 13% low and 23% (31 cases, and 1 with no value). Over amorphous materials of all sorts, they were 1% high and 2% for 50 bond lengths, and 1% high and 13% for 53 coordination numbers. No formation energy or thermal conductivity was compared. Those cases had ε∞ from VASP's finite field at one k-point, so the index and κ with our DFT code's ε∞ haven't been compared with measurements.", "properties": {"density": {"bar": "met", "least_change_taken_as_resolved": "12%"}, "Young's modulus": {"bar": "missed, with an error in a change of 21% (23% among films), against a bar of 11% and 64% for predicting no change", "least_change_taken_as_resolved": "26%"}, "refractive index": {"bar": "missed, with an error in a change of 4.1% among films, against a bar of 3.5% and 19% for predicting no change", "least_change_taken_as_resolved": "7%"}, "dielectric constant κ": {"bar": "missed, with an error in a change of 37% (45% among films), against a bar of 15% and 90% for predicting no change", "least_change_taken_as_resolved": "57%"}, "mean bond length": {"bar": "missed, with an error in a change of 2.7% among films, against a bar of 2% and 22% for predicting no change", "least_change_taken_as_resolved": "4%"}, "mean coordination number": {"bar": "missed, with an error in a change of 13% (15% among films), against a bar of 10% and 69% for predicting no change", "least_change_taken_as_resolved": "17%"}}}, "atoms_in_the_cell": {"In": 14, "O": 65, "Sn": 22}, "density_g_per_cm3": 6.828, "youngs_modulus_gpa": 119.738, "mean_coordination": 5.778, "mean_bond_length_angstrom": 2.101, "formation_energy_ev_per_atom": -1.771, "static_dielectric_constant": 16.581, "refractive_index": 2.194, "tauc_gap_ev": 2.024, "bulk_modulus_gpa": 114.356, "shear_modulus_gpa": 45.168, "electronic_dielectric_constant": 4.525, "hse06_gap_between_levels_at_gamma_ev": 1.761, "failures": [], "structure_from_the_learned_potential": {"cubic_cell_side_angstrom": 10.865, "positions_angstrom": {"In": [[8.802, 10.555, 4.618], [1.944, 4.959, 0.33], [0.454, 1.244, 6.762], [5.916, 0.439, 3.222], [10.858, 5.246, 6.904], [2.84, 0.626, 4.126], [4.743, 6.974, 0.134], [7.75, 5.049, 10.817], [10.173, 5.591, 2.77], [3.027, 2.14, 9.916], [6.067, 8.832, 6.006], [4.366, 9.945, 8.706], [9.158, 2.997, 5.187], [9.797, 8.577, 7.141]], "O": [[5.681, 10.538, 7.265], [6.738, 1.685, 9.402], [4.758, 1.255, 4.802], [6.114, 9.832, 1.567], [4.212, 8.808, 4.794], [6.964, 4.478, 1.953], [2.021, 5.854, 7.219], [1.874, 2.395, 3.664], [1.162, 4.469, 2.326], [5.378, 4.689, 7.032], [10.314, 4.513, 8.738], [0.593, 3.225, 0.073], [8.548, 8.722, 0.649], [7.524, 10.278, 9.507], [6.001, 1.991, 1.568], [6.41, 6.794, 5.364], [6.965, 9.539, 4.082], [10.246, 1.471, 2.098], [1.052, 8.184, 7.325], [2.019, 10.77, 5.842], [0.288, 5.538, 4.706], [3.375, 5.631, 4.158], [0.221, 7.377, 2.041], [9.238, 3.782, 3.218], [9.271, 6.593, 6.678], [4.343, 0.381, 10.431], [7.989, 0.684, 1.172], [9.321, 7.835, 9.19], [5.669, 4.174, 10.47], [3.856, 5.519, 1.327], [2.376, 4.044, 9.374], [1.905, 7.904, 4.249], [8.547, 3.142, 0.118], [1.71, 1.252, 8.5], [10.128, 0.849, 10.188], [1.205, 6.748, 10.261], [5.715, 7.076, 2.739], [3.676, 8.415, 7.425], [2.5, 9.352, 9.73], [1.799, 0.749, 0.367], [8.331, 6.784, 3.149], [10.614, 10.371, 7.852], [3.957, 0.265, 2.444], [3.424, 8.201, 1.499], [0.363, 3.326, 6.026], [7.745, 4.539, 5.41], [9.597, 5.735, 0.656], [9.186, 1.926, 7.836], [6.699, 2.357, 6.807], [3.862, 6.26, 9.201], [0.216, 9.411, 0.192], [5.448, 3.959, 3.833], [6.823, 7.694, 7.787], [7.685, 1.538, 3.814], [6.842, 6.877, 0.141], [10.354, 9.092, 5.136], [4.298, 2.693, 8.264], [3.173, 2.949, 1.06], [1.522, 10.248, 2.702], [9.415, 9.667, 2.767], [8.129, 9.97, 6.575], [10.052, 1.17, 5.155], [5.381, 8.723, 10.018], [7.558, 4.828, 8.623], [3.176, 3.548, 5.92]], "Sn": [[6.142, 3.402, 8.627], [7.525, 0.627, 7.794], [5.164, 3.027, 5.605], [3.76, 7.363, 3.355], [7.371, 8.295, 9.65], [3.414, 4.557, 7.781], [2.412, 8.827, 5.94], [2.936, 10.108, 1.095], [1.871, 4.331, 4.441], [7.366, 8.396, 2.336], [9.972, 2.806, 9.588], [7.377, 5.933, 6.926], [0.324, 8.798, 3.391], [9.716, 10.67, 1.02], [1.146, 2.384, 1.776], [2.302, 7.374, 8.67], [4.998, 3.79, 1.535], [10.293, 7.5, 0.098], [0.829, 10.608, 9.484], [6.815, 5.538, 3.777], [6.331, 0.415, 0.09], [8.213, 2.522, 2.048]]}}, "structure_relaxed_by_dft": {"cubic_cell_side_angstrom": 10.855, "positions_angstrom": {"In": [[8.789, 10.548, 4.612], [1.924, 4.965, 0.332], [0.458, 1.239, 6.752], [5.911, 0.436, 3.218], [10.852, 5.262, 6.884], [2.846, 0.607, 4.13], [4.735, 6.972, 0.135], [7.743, 5.049, 10.801], [10.165, 5.587, 2.777], [3.029, 2.133, 9.914], [6.056, 8.829, 5.994], [4.346, 9.956, 8.69], [9.133, 2.985, 5.203], [9.781, 8.564, 7.132]], "O": [[5.682, 10.531, 7.263], [6.749, 1.688, 9.401], [4.758, 1.252, 4.797], [6.115, 9.822, 1.559], [4.204, 8.805, 4.776], [6.967, 4.471, 1.951], [2.033, 5.852, 7.213], [1.902, 2.384, 3.662], [1.157, 4.465, 2.336], [5.379, 4.695, 7.035], [10.327, 4.52, 8.72], [0.595, 3.22, 0.072], [8.538, 8.708, 0.648], [7.526, 10.272, 9.498], [5.993, 1.987, 1.565], [6.381, 6.787, 5.354], [6.958, 9.523, 4.074], [10.241, 1.48, 2.095], [1.041, 8.157, 7.308], [2.02, 10.751, 5.851], [0.296, 5.56, 4.706], [3.372, 5.615, 4.172], [0.219, 7.369, 2.034], [9.239, 3.776, 3.234], [9.241, 6.584, 6.663], [4.34, 0.386, 10.427], [7.989, 0.695, 1.165], [9.312, 7.826, 9.178], [5.657, 4.169, 10.467], [3.843, 5.514, 1.334], [2.394, 4.041, 9.38], [1.897, 7.886, 4.238], [8.548, 3.148, 0.119], [1.717, 1.249, 8.489], [10.114, 0.854, 10.17], [1.199, 6.748, 10.243], [5.708, 7.067, 2.724], [3.674, 8.411, 7.413], [2.491, 9.34, 9.716], [1.792, 0.744, 0.372], [8.326, 6.783, 3.153], [10.605, 10.357, 7.844], [3.958, 0.245, 2.443], [3.414, 8.188, 1.496], [0.37, 3.328, 6.01], [7.72, 4.53, 5.4], [9.588, 5.728, 0.66], [9.181, 1.937, 7.816], [6.698, 2.353, 6.795], [3.865, 6.259, 9.193], [0.216, 9.402, 0.191], [5.435, 3.952, 3.816], [6.81, 7.686, 7.779], [7.675, 1.543, 3.814], [6.829, 6.872, 0.141], [10.335, 9.078, 5.13], [4.299, 2.679, 8.26], [3.173, 2.932, 1.073], [1.518, 10.236, 2.7], [9.407, 9.665, 2.761], [8.123, 9.962, 6.568], [10.051, 1.166, 5.141], [5.366, 8.728, 10.003], [7.559, 4.812, 8.614], [3.18, 3.543, 5.927]], "Sn": [[6.136, 3.394, 8.627], [7.524, 0.629, 7.786], [5.162, 3.027, 5.591], [3.751, 7.34, 3.349], [7.358, 8.291, 9.638], [3.422, 4.556, 7.785], [2.405, 8.805, 5.929], [2.929, 10.092, 1.094], [1.859, 4.317, 4.45], [7.356, 8.386, 2.33], [9.966, 2.817, 9.573], [7.349, 5.923, 6.92], [0.319, 8.79, 3.385], [9.717, 10.671, 1.021], [1.154, 2.384, 1.782], [2.304, 7.375, 8.662], [4.986, 3.783, 1.543], [10.279, 7.494, 0.096], [0.822, 10.603, 9.476], [6.808, 5.535, 3.77], [6.327, 0.415, 0.09], [8.209, 2.53, 2.05]]}}, "run_times": ["melt and quench on the learned potential PET-MAD-S 1.6 (101 atoms): 7,443 s on 16 vCPUs (AMD EPYC).", "melt and quench on the learned potential PET-MAD-S 1.6 (101 atoms): 8,531 s on 4 vCPUs (AMD EPYC).", "r²SCAN response to a field in our DFT code, 4 runs (101 atoms): 29 to 32 s each on one H100."]}